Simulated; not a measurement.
{"formula": "LaMg14Al", "space_group": "P-6m2", "property": "Bader charges", "method": {"name": "r²SCAN, with Bader's analysis of an all-electron density by linearised augmented plane waves (LAPW), on the structure that was relaxed by PAW", "program": "The DFT code, after a first analysis in the DFT code", "known_error": "LAPW is used since a first analysis by PAW showed a very flat density between the atoms. There a small change of the density can create, remove or multiply the electrons outside the atoms, and the DFT code warns that even a small error or strain can change an atom's charge by over 1 e. We give no figure for LAPW's own error, and these values are for one functional, one volume and one k-mesh, and for its default basis. A larger basis can still change or remove a faint maximum."}, "notes": ["Sites are numbered by element in the order of the structure's list, and are given only where an element's atoms differ by 0.05 e or more.", "A Bader charge is not an oxidation state: in a salt it's usually smaller, and in an alloy it also counts how the atoms share the space.", "Our own script averages the atoms' charges, and gives any maximum of the density on a bond between two like atoms of a non-metal or metalloid to those atoms.", "Electrons between the atoms, as in an electride, count as an atom's unless the density has a maximum there."], "caution": "The crystal's structure or ground state is in some doubt; see the notes after the results.", "values": {"mean_charges_e": {"La": -1.86, "Mg": 0.34, "Al": -2.85}, "charges_of_unlike_sites_e": {"Mg1": 0.47, "Mg2": 0.4, "Mg3": 0.07, "Mg4": 0.39}, "mean_basin_volumes_Å3": {"La": 52.1, "Mg": 19.6, "Al": 50.6}}, "structure": {"cell": {"a": 6.508, "c": 10.287}, "sites": [["La", "1a", 0, 0, 0], ["Mg", "2h", "1/3", "2/3", 0.2367], ["Mg", "3j", 0.5086, 0.4914, 0], ["Mg", "3k", 0.4957, 0.5043, 0.5], ["Mg", "6n", 0.8337, 0.1663, 0.2633], ["Al", "1b", 0, 0, 0.5]], "relaxed_in": "r²SCAN", "starting_structure": "a calculated one from the Alexandria database"}, "ground_state": {"method": "r²SCAN", "program": "dft", "energy_above_hull_meV_per_atom": 112, "magnetic_order": "none"}, "notes_on_the_results": {"notes": ["LAPW finds no maxima of the density that belong to no atom, but a small change of the density could create some.", "A run by PAW on the same build, with a cutoff of 700 eV, has under 0.01 electrons per formula unit outside the atoms, and the same charges within 0.03 e.", "The remaining notes are on the crystal's structure and ground state.", "Another structure of this formula, one from the Materials Project in space group Amm2, lies 31 meV per atom below the crystal."]}, "run_times": {"this_property": ["r²SCAN single point with Bader charges (16 atoms, 700 k-points): 32 s on 16 vCPUs (Intel Xeon).", "r²SCAN all-electron LAPW single point with Bader charges (16 atoms, 700 k-points): 3.7 min on 4 vCPUs (Intel Xeon).", "r²SCAN single point with Bader charges (16 atoms, 700 k-points, 700 eV cutoff): 87 s on 4 vCPUs (Intel Xeon).", "Together these used 29 vCPU-minutes."]}}